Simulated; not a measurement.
{"formula": "BaP3NO11", "space_group": "P2_1/c", "property": "orbital make-up of the electronic states", "method": {"name": "r²SCAN, with Löwdin's projections of the states", "program": "our DFT code", "known_error": "In our tests on 61 crystals, our DFT code and VASP agreed within 0.05 eV on a centre and 1 point on a share nine times in ten, but another choice of orbitals often changes a share by 10 to 60% of itself, and typically moves a centre by 0.1 eV, or by 0.3 for an early metal's d and 0.7 for a metal's p."}, "notes": ["Our DFT code projects the states on free atoms' orbitals, made orthogonal by Löwdin's method, and our own script averages over energy, so counts and shares are approximate.", "A shell's centre is the mean energy of the middle 80% of its filled states, over all its element's atoms, and its marks are the means around their 10% and 90% points. Its count includes its share of the bonds, so a formally empty shell has one too.", "Energies are from the valence-band top, and states are counted down to −12 eV, or −17 for Ba 5p. A shell may have gaps between its marks, so its centre is a mean and needn't be a level. Weight in a distant band can pull a mark far out, and the centre too.", "The shares of the highest filled and the lowest empty state are means over any states that are degenerate with them. Those within 0.3 eV can differ, since a flatter band nearby can outweigh that state.", "The rest of the states lies in shells that aren't named, such as most elements' outer s, or in no orbital, as between the atoms. Most metals' empty p shells aren't projected on, so their neighbours' counts and shares take in part of that weight.", "The empty d shell of Ba is projected on for the shares, and not for the counts.", "The d shell of Ba is wide enough to take in part of the neighbours' states, so its weight in the filled states can be too high.", "These states are calculated without spin–orbit coupling, which would split Ba 5p.", "The remaining notes are on the crystal's structure and ground state.", "The gap in r²SCAN is typically 20 to 30% too narrow, by our tests."], "caution": "Some of these results are doubtful; see the notes after them.", "structure": {"cell": {"a": 7.173, "b": 12.666, "c": 12.541, "beta": 113.88}, "sites": [["Ba", "4e", 0.1312, 0.0568, 0.369], ["P", "4e", 0.1534, 0.6722, 0.6643], ["P", "4e", 0.0838, 0.6395, 0.4247], ["P", "4e", 0.3082, 0.6723, 0.0575], ["N", "4e", 0.3015, 0.2727, 0.603], ["O", "4e", 0.0338, 0.2366, 0.8654], ["O", "4e", 0.1514, 0.1531, 0.1483], ["O", "4e", 0.1237, 0.5984, 0.5503], ["O", "4e", 0.168, 0.5826, 0.0498], ["O", "4e", 0.2365, 0.6031, 0.7672], ["O", "4e", 0.1567, 0.5687, 0.3569], ["O", "4e", 0.2693, 0.1826, 0.6079], ["O", "4e", 0.1841, 0.7478, 0.9455], ["O", "4e", 0.3351, 0.7506, 0.1635], ["O", "4e", 0.4134, 0.1724, 0.0838], ["O", "4e", 0.4896, 0.1476, 0.4408]], "relaxed_in": "r²SCAN", "starting_structure": "a calculated one from the Materials Project"}, "values": {"filled_shells": {"Ba 5p": {"electrons_per_atom": 6.0, "centre_eV": -9.52, "lower_mark_eV": -10.0, "upper_mark_eV": -7.9}, "P 3p": {"electrons_per_atom": 1.2, "centre_eV": -5.36, "lower_mark_eV": -9.8, "upper_mark_eV": -1.5}, "N 2p": {"electrons_per_atom": 2.1, "centre_eV": -8.84, "lower_mark_eV": -10.9, "upper_mark_eV": -7.8}, "O 2p": {"electrons_per_atom": 4.9, "centre_eV": -2.93, "lower_mark_eV": -8.2, "upper_mark_eV": -0.4}}, "shares_within_0.3_eV_of_the_valence_band_top_percent": {"O 2p": 96, "Ba 5d": 1, "P 3p": 1, "the rest": 2}, "shares_within_0.3_eV_of_the_conduction_band_bottom_percent": {"O 2p": 54, "N 2p": 32, "Ba 5d": 1, "P 3p": 1, "the rest": 12}, "shares_of_the_highest_filled_state_percent": {"O 2p": 97, "P 3p": 1, "the rest": 2}, "shares_of_the_lowest_empty_state_percent": {"O 2p": 55, "N 2p": 35, "the rest": 9}}, "ground_state": {"method": "r²SCAN", "program": "our DFT code", "energy_above_hull_meV_per_atom": 41, "magnetic_order": "none"}, "notes_on_the_results": {"notes": ["What a shell has below the lowest energy that is counted, as in the 2s bands of N, O and F, is left out, so its count can be short. That limit may run through a band here, so the marks and centres of N 2p may depend on it.", "The highest energy at which Ba 5p holds most of the states is −9.16 eV, and the next band begins 0.25 eV above that.", "The remaining notes are on the crystal's structure and ground state.", "The crystal's relaxation moved far from the starting structure."]}, "run_times": {"this_property": ["Our DFT code, r²SCAN single point with density of states, 2 runs (64 atoms, 36 k-points, 200-point k-mesh for the density of states): 2.4 to 4.2 min each on 16 vCPUs.", "Of these, the runs added for the analysis of the shells (methods run: r²SCAN) used 38 vCPU-minutes.", "Of these, the runs added for the analysis of the band edges (methods run: r²SCAN) used 68 vCPU-minutes.", "A calculation may also rest on runs that weren't added for it."]}}